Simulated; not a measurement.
{"formula": "SrPtCu", "space_group": "Imma", "property": "relaxed structure and formation energy", "method": {"name": "r²SCAN", "program": "our DFT code", "known_error": "On alloys and other crystals with few anions or none in our tests, it missed measured formation enthalpies by 0.05 eV per atom and volumes by 1.5% on average. Its competing phases and elements may have used any of our builds. Put on one zero, their energies agreed within 0.13 meV per atom in nine of ten, but about one magnetic run in fifty ended in another state."}, "notes": ["A learned potential took the relaxation's first steps, and DFT finished it. No distortion of lower symmetry was looked for, except any that an order of spins or orbitals brings, so the crystal may be unstable against one.", "The values with spin–orbit coupling rest on a further run, with no atom moved. All the others leave it out. In our tests on six compounds, our DFT code and VASP differed by 0.01 eV per atom on average in the coupling's effect on the formation energy.", "The hull is built from a list of measured and predicted phases of these elements, in the same method. Most of those were relaxed by a learned potential and then loosely by DFT, which in a few left the potential's cell as it was.", "In our tests the cohesive energies of 22 transition metals missed by 0.4 eV per atom on average, and a compound carries its elements' errors in proportion.", "The states at the Fermi level are averaged over about 0.1 eV.", "The formation energy is relative to fcc Sr (ferromagnetic in r²SCAN, unlike the real metal; the moments lower that metal by about 8 meV per Sr atom), fcc Pt and fcc Cu.", "Our list of phases has no other structure of this formula, so none was compared."], "values": {"formation_energy_eV_per_atom": -0.55, "energy_above_hull_meV_per_atom": 52, "cohesive_energy_eV_per_atom": 4.34, "band_gap_eV": 0.0, "states_at_fermi_level_per_eV_per_atom": 0.24, "unenhanced_sommerfeld_coefficient_mJ_per_K2_per_mol_of_atoms": 0.57, "density_g_per_cm3": 10.04, "volume_Å3_per_atom": 19.09, "magnetic_order": "none", "formation_energy_with_spin_orbit_eV_per_atom": -0.529, "band_gap_with_spin_orbit_eV": 0.0, "states_at_fermi_level_with_spin_orbit_per_eV_per_atom": 0.23, "dimensions_of_bonding": 3, "is_polar": false, "nearest_neighbours_Å": {"Cu–Cu": 2.65, "Pt–Cu": 2.72, "Sr–Cu": 3.15}, "neighbours": {"Sr": "6 Cu (2 at 3.15 and 4 at 3.27 Å), 6 Pt (4 at 3.15 and 2 at 3.19 Å) and 4 Sr (2 at 3.26 and 2 at 3.42 Å)", "Pt": "4 Cu at 2.72 Å, 2 Pt at 2.84 Å and 6 Sr (4 at 3.15 and 2 at 3.19 Å) [icosahedron]", "Cu": "2 Cu at 2.65 Å, 4 Pt at 2.72 Å and 6 Sr (2 at 3.15 and 4 at 3.27 Å) [icosahedron]"}, "lowest_mixture_of_other_formulas": [{"formula": "Sr2Pt2Cu", "space_group": "Immm", "share_of_atoms": 0.833, "formation_energy_eV_per_atom": -0.723, "structure_is_from": "Alexandria"}, {"formula": "Cu", "share_of_atoms": 0.167}], "energy_above_that_mixture_meV_per_atom": 52}, "structure": {"cell": {"a": 5.294, "b": 5.679, "c": 7.621}, "sites": [["Sr", "4e", 0, 0.25, 0.6253], ["Pt", "4a", 0, 0, 0], ["Cu", "4c", 0.25, 0.25, 0.25]], "relaxed_in": "r²SCAN", "before_relaxation": {"source": "a calculated one from the Alexandria database", "space_group": "Imma", "cell": {"a": 5.359, "b": 5.721, "c": 7.706}, "sites": [["Sr", "4e", 0, 0.25, 0.6253], ["Pt", "4a", 0, 0, 0], ["Cu", "4c", 0.25, 0.25, 0.25]]}}, "notes_on_the_results": {"notes": ["No lower state came from starting with parallel spins.", "Its electrons could fill whole bands, but these overlap the next by at least 1.28 eV."]}, "run_times": {"relaxation_and_ground_state": ["The learned potential PET-MAD, first guess at the structure, which DFT may not use (6 atoms): 12 s on 4 vCPUs (Intel Xeon).", "Our DFT code, r²SCAN single point, 5 runs (6 atoms): from 7 s (72 k-points, spin-polarised) to 13 s (800 k-points) on 4 vCPUs (AMD EPYC), summing to 47 s.", "Our DFT code, r²SCAN relaxation (6 atoms, 7×7×7 k-mesh, 5 steps): 16 s on 4 vCPUs (AMD EPYC).", "Our DFT code, r²SCAN single point with band energies (6 atoms, 384 k-points, bands at 286 k-points): 9 s on 16 vCPUs (AMD EPYC).", "Our DFT code, r²SCAN single point with density of states (6 atoms, 192 k-points, 1,536-point k-mesh for the density of states): 17 s on 4 vCPUs (AMD EPYC).", "Our DFT code, r²SCAN+SOC single point with density of states (6 atoms, 192 k-points, 1,536-point k-mesh for the density of states): 25 s on 16 vCPUs (AMD EPYC).", "Together these used 15 vCPU-minutes."]}}